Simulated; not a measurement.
{"formula": "Zn(BF4)2", "space_group": "C2/m", "property": "Bader charges", "method": {"name": "r²SCAN+rVV10, with Bader's analysis of the density", "program": "our DFT code", "known_error": "In our tests on over 100 crystals, our DFT code's and VASP's mean charges of an element differed by 0.01 e in the median, and by about 0.3 e at most, in perchlorates, where our DFT code's match a calculation with all the electrons."}, "notes": ["A Bader charge is not an oxidation state: in a salt it's usually smaller, and in an alloy it also counts how the atoms share the space.", "Our own script averages the atoms' charges, and gives any maximum of the density on a bond between two like atoms of a non-metal or metalloid to those atoms.", "The remaining notes are on the crystal's structure and ground state.", "The gap of a halide in r²SCAN+rVV10 is typically 25 to 35% too narrow, by our tests."], "caution": "The crystal's structure or ground state is in some doubt; see the notes after the results.", "values": {"mean_charges_e": {"Zn": 1.57, "B": 2.52, "F": -0.82}, "mean_basin_volumes_Å3": {"Zn": 9.2, "B": 1.0, "F": 13.9}}, "structure": {"cell": {"a": 9.294, "b": 5.84, "c": 4.668, "beta": 101.31}, "sites": [["Zn", "2a", 0, 0, 0], ["B", "4i", 0.1982, 0, 0.6658], ["F", "4i", 0.1616, 0, 0.3547], ["F", "4i", 0.3445, 0, 0.7566], ["F", "8j", 0.127, 0.1904, 0.7709]], "relaxed_in": "r²SCAN+rVV10", "starting_structure": "a calculated one from the Alexandria database"}, "ground_state": {"method": "r²SCAN+rVV10", "program": "our DFT code", "energy_above_hull_meV_per_atom": 42, "magnetic_order": "none"}, "notes_on_the_results": {"notes": ["The remaining notes are on the crystal's structure and ground state.", "The crystal lies 42 meV per atom above another structure of this formula, one from our own calculations in space group P-3."]}, "run_times": {"this_property": ["Our DFT code, r²SCAN+rVV10 single point with Bader charges (11 atoms, 324 k-points): 8 s on 16 vCPUs (AMD EPYC)."]}}